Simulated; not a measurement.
{"formula": "LaAuOSe", "space_group": "Cmme", "property": "surface energy and band edges", "of": {"face": "(1 1 1)", "termination": "half a plane of Au, with Se at 0.15 Å beneath it as cut"}, "method": {"name": "r²SCAN on a slab, with HSE06 for the band edges that are marked so", "program": "dft", "known_error": "In our tests on ten faces, ionisation energies were on average 0.4 eV off in HSE06 and 0.8 in r²SCAN, and up to 1.1 and 1.7 too low (MgO), and seven faces' affinities 0.3 and 0.4 eV off on average, and up to 0.9 and 1.2; the surface energy is untested."}, "notes": ["The cut leaves half of one plane on each side, and a face that ends in a whole plane can have very different values.", "The cut breaks 9.2 La–Se (3.34 to 3.35 Å), 4.6 La–O (2.40 Å) and 2.3 Au–Se (2.49 Å) bonds per nm², besides 4.6 Au–Au (2.94 to 2.96 Å) contacts, for the two new faces together.", "The slab is bare and stoichiometric. A learned potential (PET-OMat) chose its cut and starting positions, from which r²SCAN relaxed it, with its middle held. A reconstruction may have been missed.", "The values leave out spin–orbit coupling.", "The remaining notes are on the crystal's structure and ground state.", "In our tests on compounds of Rh, Ir, Pd, Pt or Au with oxygen or a halogen, the gap in r²SCAN was typically 30 to 50% narrower than HSE06's, which may itself be too wide."], "caution": "Some of these results are doubtful; see the notes after them.", "structure": {"cell": {"a": 5.89, "b": 5.915, "c": 9.538}, "sites": [["La", "4g", 0, 0.25, 0.3747], ["Au", "4e", 0.25, 0.25, 0], ["O", "4b", 0.25, 0, 0.5], ["Se", "4g", 0, 0.25, 0.7895]], "relaxed_in": "r²SCAN", "starting_structure": "a calculated one from the Open Quantum Materials Database", "slab": {"atoms": 80, "thickness_A": 19.1, "surface_cell": {"a": 8.35, "b": 10.41, "gamma": 89.9}}}, "values": {"surface_energy_J_per_m2": 0.66, "ionisation_energy_eV": 5.07, "electron_affinity_eV": 3.93, "ionisation_energy_hse06_eV": 5.4, "electron_affinity_hse06_eV": 3.81, "gap_at_face_eV": 1.14, "tensile_surface_stress_averaged_over_directions_N_per_m": 0.6, "outer_atoms_move_out_from_slab_middle_A": {"Au": 0.21}}, "ground_state": {"method": "r²SCAN", "program": "dft", "energy_above_hull_meV_per_atom": 0, "magnetic_order": "none"}, "notes_on_the_results": {"notes": ["Relaxing forms new Au–Se bonds of 2.45 Å in place of severed ones.", "It moves Au atoms by up to 2.2 Å, so the values are of a face that has rearranged, and may no longer end as it was cut.", "Another cut of this face gives 0.76 J/m²."]}, "run_times": {"this_property": ["The learned potential PET-OMat, first guess at the structure, which DFT may not use (8 atoms): 9 s on 4 vCPUs (AMD EPYC).", "The learned potential PET-OMat, screening and relaxations of candidate slabs, 4 runs (at most 128 atoms): from 60 s (1 face) to 3.7 min (13 faces) on 16 vCPUs, summing to 7.1 min.", "r²SCAN relaxation in a fixed cell, 8 runs (cell with vacuum): from 19 s (32 atoms, 9 k-points, 4 steps) to 73 s (80 atoms, 4 k-points, 7 steps) on 16 vCPUs (AMD EPYC), summing to 6.1 min.", "r²SCAN single point, 13 runs: from 22 s (48 atoms, 4 k-points, cell with vacuum) to 2.1 min (48 atoms, 100 k-points, cell with vacuum) on 16 vCPUs (AMD EPYC), summing to 8.7 min.", "r²SCAN single point, 5 runs: from 14 s (8 atoms, 96 k-points) to 33 s (40 atoms, 3 k-points, cell with vacuum) on 4 vCPUs (AMD EPYC), summing to 1.9 min.", "r²SCAN single point with band energies, 4 runs (cell with vacuum): from 1.9 min (64 atoms, 8 k-points, bands at 18 k-points) to 2.9 min (80 atoms, 6 k-points, bands at 17 k-points) on 16 vCPUs (AMD EPYC), summing to 9.3 min.", "r²SCAN single point with band energies, 2 runs (8 atoms, bands at 1 k-point): 8 s (75 k-points) and 11 s (147 k-points) on 4 vCPUs (AMD EPYC).", "HSE06 single point with band energies (8 atoms, 147 k-points, bands at 6 k-points): 26 s on 16 vCPUs (AMD EPYC).", "HSE06 single point, 4 runs (cell with vacuum): from 67 s (40 atoms, 3 k-points) to 2.4 min (48 atoms, 4 k-points) on 16 vCPUs (AMD EPYC), summing to 6.6 min.", "Together these used 10 vCPU-hours.", "These runs were for 5 cuts of its faces together."]}}